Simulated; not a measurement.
{"formula": "CaMg3GeN4", "space_group": "Cm", "property": "Bader charges", "method": {"name": "r²SCAN, with Bader's analysis of the density", "program": "our DFT code", "known_error": "In our tests on over 100 crystals, our DFT code's and VASP's mean charges of an element differed by 0.01 e in the median, and by about 0.3 e at most, in perchlorates, where our DFT code's match a calculation with all the electrons."}, "notes": ["Sites are numbered by element in the order of the structure's list, and are given only where an element's atoms differ by 0.05 e or more.", "A Bader charge is not an oxidation state: in a salt it's usually smaller, and in an alloy it also counts how the atoms share the space.", "Our own script averages the atoms' charges, and gives any maximum of the density on a bond between two like atoms of a non-metal or metalloid to those atoms.", "The remaining notes are on the crystal's structure and ground state.", "The gap in r²SCAN is typically 20 to 30% too narrow, by our tests."], "structure": {"cell": {"a": 11.378, "b": 3.296, "c": 8.249, "beta": 131.99}, "sites": [["Ca", "2a", 0, 0, 0], ["Mg", "2a", 0.1413, 0, 0.7886], ["Mg", "2a", 0.3381, 0, 0.5367], ["Mg", "2a", 0.7895, 0, 0.152], ["Ge", "2a", 0.5856, 0, 0.3785], ["N", "2a", 0.1395, 0, 0.5378], ["N", "2a", 0.3815, 0, 0.1127], ["N", "2a", 0.5566, 0, 0.8377], ["N", "2a", 0.7257, 0, 0.333]], "relaxed_in": "r²SCAN", "starting_structure": "a calculated one, made by putting other elements into a structure from the Materials Project or the Crystallography Open Database and relaxing it with the learned potential PET-OMat"}, "values": {"mean_charges_e": {"Ca": 1.49, "Mg": 1.68, "Ge": 1.91, "N": -2.11}, "charges_of_unlike_sites_e": {"N1": -1.88, "N2": -2.08, "N3": -2.36, "N4": -2.13}, "mean_basin_volumes_Å3": {"Ca": 12.8, "Mg": 5.3, "Ge": 9.6, "N": 19.2}}, "ground_state": {"method": "r²SCAN", "program": "our DFT code", "energy_above_hull_meV_per_atom": 47, "magnetic_order": "none"}, "notes_on_the_results": {"notes": ["The remaining notes are on the crystal's structure and ground state.", "The crystal lies 47 meV per atom above another structure of this formula, one built by analogy with a form of CaMg₃SiN₄, in space group I4_1/a."]}, "run_times": {"this_property": ["Our DFT code, r²SCAN single point with Bader charges (9 atoms, 375 k-points): 26 s on 4 vCPUs (AMD EPYC)."]}}